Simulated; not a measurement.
{"formula": "Gd2Cl3", "space_group": "C2/m", "property": "Bader charges", "method": {"name": "r²SCAN+rVV10, with Bader's analysis of the density", "program": "our DFT code", "known_error": "In our tests on over 100 crystals, our DFT code's and VASP's mean charges of an element differed by 0.01 e in the median, and by about 0.3 e at most, in perchlorates, where our DFT code's match a calculation with all the electrons."}, "notes": ["Sites are numbered by element in the order of the structure's list, and are given only where an element's atoms differ by 0.05 e or more.", "A Bader charge is not an oxidation state: in a salt it's usually smaller, and in an alloy it also counts how the atoms share the space.", "Our own script averages the atoms' charges, and gives any maximum of the density on a bond between two like atoms of a non-metal or metalloid to those atoms.", "The remaining notes are on the crystal's structure and ground state.", "r²SCAN+rVV10 can choose the wrong magnetic order, or give one to a crystal that really has none."], "caution": "The crystal's structure or ground state is in some doubt; see the notes after the results.", "structure": {"cell": {"a": 15.287, "b": 3.882, "c": 10.135, "beta": 117.94}, "sites": [["Gd", "4i", 0.0939, 0, 0.4517], ["Gd", "4i", 0.3624, 0, 0.2073], ["Cl", "4i", 0.1578, 0, 0.0086], ["Cl", "4i", 0.266, 0, 0.3787], ["Cl", "4i", 0.4519, 0, 0.7671]], "relaxed_in": "r²SCAN+rVV10", "starting_structure": "a measured one from the Crystallography Open Database"}, "values": {"mean_charges_e": {"Gd": 1.16, "Cl": -0.77}, "charges_of_unlike_sites_e": {"Gd1": 0.9, "Gd2": 1.42, "Cl1": -0.76, "Cl2": -0.8, "Cl3": -0.75}, "mean_basin_volumes_Å3": {"Gd": 23.8, "Cl": 28.3}}, "ground_state": {"method": "r²SCAN+rVV10", "program": "our DFT code", "energy_above_hull_meV_per_atom": 0, "magnetic_order": "antiferromagnetic"}, "notes_on_the_results": {"notes": ["The remaining notes are on the crystal's structure and ground state.", "At its size, the gap in r²SCAN+rVV10 is typically 20 to 40% too narrow, by our tests, and can be under half the real one."]}, "run_times": {"this_property": ["Our DFT code, r²SCAN+rVV10 single point with Bader charges (10 atoms, 192 k-points, spin-polarised): 64 s on 16 vCPUs (AMD EPYC)."]}}